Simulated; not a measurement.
{"formula": "BeSe", "space_group": "F-43m", "property": "relaxed structure and ground state", "method": {"name": "vdW-DF3-opt2", "program": "VASP 6.6.1", "in_general": "The crystal is relaxed with density functional theory in VASP, a plane-wave PAW code, using vdW-DF3-opt2, a nonlocal van der Waals functional, with spin. DFT starts from a learned potential's guess (PET-MAD or PET-OMat) where that lies near the starting structure, and from the starting structure too where the guess goes far. A few collinear magnetic orders are tried wherever a moment survives, and the relaxation keeps the starting symmetry unless such an order lowers it. All this is at 0 K, for perfectly ordered crystals, without zero-point energy, spin–orbit coupling or a Hubbard U. VASP gives the energies, forces and stresses, and our own optimiser moves the atoms and the cell, with the stress corrected for the finite cutoff."}, "structure": {"cell": {"a": 5.156}, "sites": [["Be", "4a", 0, 0, 0], ["Se", "4c", 0.25, 0.25, 0.25]], "relaxed_in": "vdW-DF3-opt2", "starting_structure": "a calculated one from the Materials Project", "before_relaxation": {"space_group": "F-43m", "cell": {"a": 5.168}, "sites": [["Be", "4a", 0, 0, 0], ["Se", "4c", 0.25, 0.25, 0.25]]}}, "values": {"volume_Å3_per_atom": 17.13, "density_g_per_cm3": 4.26, "formation_energy_eV_per_atom": -0.836, "band_gap_eV": 2.6, "least_direct_gap_eV": 4.24, "magnetic_order": "none"}, "notes_on_the_results": {"notes": ["Relaxed BeSe: space group F-43m, 2 atoms in the primitive cell, 17.13 Å³ per atom, 4.26 g/cm³", "Neighbours: Be has 4 Se at 2.23 Å [BeSe₄ tetrahedron]. Se has 4 Be at 2.23 Å. The shortest Be–Be distance is 3.65 Å.", "Formation energy: −0.836 eV per atom, from hcp Be (space group P6_3/mmc) and trigonal Se (space group P3_121).", "Magnetism: no moments survive from a start with parallel spins.", "Band gap (vdW-DF3-opt2): 2.60 eV, indirect, from Γ to X. The least direct gap is 4.24 eV, at Γ."]}, "run_times": {"this_calculation": ["VASP, vdW-DF3-opt2 single point, 2 runs (2 atoms): 8 s (5×5×5 k-mesh, spin-polarised, light settings) and 8 s (8×8×8 k-mesh) on 16 vCPUs.", "The learned potential PET-OMat, finite-difference Hessian to precondition DFT's relaxation (2 atoms): 10 s on 4 vCPUs (AMD EPYC).", "VASP, vdW-DF3-opt2 relaxation (2 atoms, 5×5×5 k-mesh, 2 steps): 9 s on 16 vCPUs (AMD EPYC).", "VASP, vdW-DF3-opt2 single point with band energies (2 atoms, 7×7×7 k-mesh, bands at 79 k-points): 13 s on 16 vCPUs (AMD EPYC).", "Together these used 11 vCPU-minutes."]}}